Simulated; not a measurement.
{"formula": "InHfTe2", "space_group": "R3m", "property": "orbital make-up of the electronic states", "method": {"name": "r²SCAN+rVV10, with Löwdin's projections of the states", "program": "our DFT code", "known_error": "In our tests on 61 crystals, our DFT code and VASP agreed within 0.05 eV on a centre and 1 point on a share nine times in ten, but another choice of orbitals often changes a share by 10 to 60% of itself, and typically moves a centre by 0.1 eV, or by 0.3 for an early metal's d and 0.7 for a metal's p."}, "notes": ["Our DFT code projects the states on free atoms' orbitals, made orthogonal by Löwdin's method, and our own script averages over energy, so counts and shares are approximate.", "A shell's centre is the mean energy of the middle 80% of its filled states, over all its element's atoms, and its marks are the means around their 10% and 90% points. Its count includes its share of the bonds, so a formally empty shell has one too.", "Energies are from the Fermi level, and states are counted down to −17 eV. A shell may have gaps between its marks, so its centre is a mean and needn't be a level. Weight in a distant band can pull a mark far out, and the centre too.", "Densities of states are of both spins, and are converged to about 5%, except beside narrow peaks and in dips. Those at the Fermi level are averaged over about 0.1 eV, so beside a steep edge they take in its tail.", "The rest of the states lies in shells that aren't named, such as most elements' outer s, or in no orbital, as between the atoms. Most metals' empty p shells aren't projected on, so their neighbours' counts and shares take in part of that weight.", "These states are calculated without spin–orbit coupling, which would split Hf 5d, In 5p and Te 5p."], "structure": {"cell": {"a": 3.913, "c": 26.401}, "sites": [["In", "3a", 0, 0, 0], ["Hf", "3a", 0, 0, 0.1629], ["Te", "3a", 0, 0, 0.5637], ["Te", "3a", 0, 0, 0.7614]], "relaxed_in": "r²SCAN+rVV10", "starting_structure": "a calculated one from the Alexandria database"}, "values": {"filled_shells": {"In 5s": {"electrons_per_atom": 1.8, "centre_eV": -4.35, "lower_mark_eV": -6.7, "upper_mark_eV": -2.1}, "In 5p": {"electrons_per_atom": 1.3, "centre_eV": null, "lower_mark_eV": null, "upper_mark_eV": -0.2}, "Hf 5d": {"electrons_per_atom": 3.0, "centre_eV": null, "lower_mark_eV": null, "upper_mark_eV": -0.4}, "Te 5s": {"electrons_per_atom": 1.7, "centre_eV": -11.98, "lower_mark_eV": -12.8, "upper_mark_eV": -9.0}, "Te 5p": {"electrons_per_atom": 4.3, "centre_eV": -3.61, "lower_mark_eV": -5.8, "upper_mark_eV": -1.8}}, "states_at_the_fermi_level_per_eV_per_atom": 0.45, "mean_states_per_eV_per_atom_in_ranges_from_the_fermi_level": {"−1.5 to 0 eV": 0.25, "−0.3 to 0 eV": 0.51, "0 to 0.3 eV": 0.37, "0 to 1.5 eV": 0.59}, "shares_at_the_fermi_level_percent": {"Hf 5d": 48, "In 5p": 33, "Te 5p": 9, "In 5s": 4, "Te 5s": 2, "the rest": 4}, "states_at_the_fermi_level_per_eV_per_atom_of_its_element": {"In 5s": 0.064, "In 5p": 0.59, "Hf 5d": 0.88, "Te 5s": 0.019, "Te 5p": 0.082}}, "ground_state": {"method": "r²SCAN+rVV10", "program": "our DFT code", "energy_above_hull_meV_per_atom": 109, "magnetic_order": "none"}, "notes_on_the_results": {"notes": ["Part of In 5p lies far down, among the s bands, which pull its lower mark down to −11.5 eV, and can pull its centre too, which comes out at −4.19 eV, so neither is given as a value.", "Part of Hf 5d lies far down, among the s bands, which pull its lower mark down to −8.9 eV, and can pull its centre too, which comes out at −3.19 eV, so neither is given as a value.", "Within 1.5 eV of the Fermi level the density of states, per eV and atom and averaged over about 0.1 eV, is highest (0.94) at +0.90 eV. Within 1.5 eV of the Fermi level it is lowest (0.13) at −1.00 eV."]}, "run_times": {"this_property": ["Our DFT code, r²SCAN+rVV10 single point with density of states (4 atoms, 11×11×11 k-mesh, 20×20×20 k-mesh for the density of states): 61 s on 16 vCPUs (Intel Xeon)."]}}